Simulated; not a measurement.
{"material": "amorphous In₁₁Te₈₉", "nominal_atomic_percent": {"In": 11.0, "Te": 89.0}, "how_its_cells_were_made": "A learned potential (a NEP) cooled 6 melts of about 100 atoms (starting temperature 1200 K) at 0.7 to 2.1 K/ps, under 0.3 GPa, and another, PET-MAD, annealed them. VASP, in r²SCAN+rVV10 without spin, then relaxed each glass's atoms and volume at 0 K. The melts were cooled under a load, which was chosen to bring six trial glasses near their measured densities. So fast a quench leaves more disorder than a real glass has, and the composition may really crystallise or unmix.", "cell": "Number 2 of 6. One cell's values scatter about the glass's.", "atoms_in_the_cell": {"In": 10, "Te": 88}, "structure": {"method": "A learned potential's quench, last relaxed in r²SCAN+rVV10 by our DFT code.", "cubic_cell_side_angstrom": 15.285, "positions_angstrom": {"In": [[2.07, 1.37, 3.5], [3.99, 8.52, 7.38], [1.03, 12.22, 2.74], [2.32, 2.73, 15.02], [2.82, 4.74, 11.87], [11.5, 1.07, 0.57], [14.74, 9.69, 14.78], [0.07, 4.78, 5.96], [5.14, 0.25, 1.48], [14.88, 1.76, 12.41]], "Te": [[4.7, 6.03, 8.4], [1.41, 13.3, 12.16], [11.44, 0.18, 7.33], [10.26, 4.5, 9.83], [7.84, 5.45, 2.93], [1.96, 2.69, 6.35], [1.4, 4.08, 2.37], [11.25, 6.16, 5.57], [14.7, 9.13, 12.06], [14.71, 7.53, 1.28], [10.99, 0.66, 13.11], [14.22, 14.35, 12.71], [13.2, 5.52, 7.78], [3.61, 7.77, 14.12], [9.91, 9.72, 8.23], [5.84, 14.2, 8.16], [5.78, 13.54, 3.36], [14.72, 3.38, 14.73], [3.26, 8.94, 1.3], [11.43, 3.93, 0.54], [8.7, 13.65, 10.47], [12.73, 14.71, 9.75], [4.09, 0.55, 9.66], [1.83, 9.77, 8.8], [15.0, 1.13, 6.94], [1.43, 13.73, 9.35], [11.09, 9.21, 13.83], [5.94, 11.63, 1.4], [0.05, 13.32, 5.94], [1.9, 11.16, 0.25], [0.2, 10.65, 4.92], [8.78, 9.24, 4.48], [11.47, 12.58, 4.81], [5.53, 4.86, 12.9], [1.55, 7.05, 5.22], [10.5, 13.26, 12.72], [5.38, 8.86, 10.96], [2.41, 1.96, 12.17], [8.7, 3.65, 0.16], [13.74, 13.23, 2.03], [4.52, 9.31, 4.73], [2.43, 0.04, 0.75], [14.25, 0.56, 0.94], [13.61, 2.74, 10.12], [2.42, 9.17, 11.54], [14.33, 0.88, 4.15], [5.66, 2.85, 9.7], [10.09, 0.08, 2.75], [8.26, 2.24, 2.56], [3.58, 12.09, 8.56], [14.07, 8.19, 7.73], [9.23, 1.0, 9.94], [5.02, 3.67, 0.08], [6.21, 10.05, 8.46], [7.46, 2.33, 11.73], [7.26, 15.28, 14.8], [14.52, 5.29, 10.7], [8.01, 1.46, 5.79], [11.64, 10.44, 10.25], [9.57, 11.54, 3.13], [13.52, 12.13, 9.14], [2.1, 5.59, 9.32], [6.1, 7.1, 1.57], [1.5, 5.88, 14.13], [9.22, 8.87, 0.54], [13.71, 3.67, 3.78], [10.82, 7.29, 2.79], [7.49, 7.31, 14.19], [7.94, 6.05, 9.99], [4.54, 12.52, 12.99], [11.94, 9.19, 6.33], [8.97, 8.05, 11.67], [6.63, 10.84, 5.54], [5.39, 0.65, 5.85], [4.83, 2.4, 3.34], [6.52, 5.8, 5.46], [3.3, 5.16, 4.11], [10.85, 4.42, 12.57], [13.15, 8.87, 3.09], [8.11, 4.03, 6.84], [9.98, 13.11, 7.14], [6.68, 10.79, 12.58], [11.22, 3.4, 5.13], [5.63, 15.01, 12.43], [12.67, 6.6, 12.47], [12.56, 11.42, 0.0], [2.59, 13.79, 4.61], [8.09, 12.64, 15.1]]}}, "density": {"method": "The volume that VASP's r²SCAN+rVV10 gave after the learned potential's quench.", "known_error": "It was about 4% under the measured density in 32 chalcogenide glasses and films.", "g_per_cm3": 5.75}, "thermal_conductivity": {"method": "Calculated by the harmonic theory of Allen and Feldman, in r²SCAN+rVV10 without spin, by our plane-wave PAW DFT code. That relaxed the cell's atoms again at its volume, to 0.003 eV/Å, and found its force constants by perturbation theory, at 300 eV and Γ. They were interpolated to 4×4×4 wavevectors. The long-ranged forces of the Born charges are left out in this cell, where the filled and empty levels at that k-point, which may be a defect's, lie within 0.5 eV, and the levels there are smeared by 0.05 eV. A mode's diffusivity sums its couplings to the others by the heat flux, and we gave that sum's delta function a Gaussian's standard deviation of 0.25 meV, which is four spacings of the lower half of the modes. The modes have Bose–Einstein statistics, and the structure is frozen at every temperature. Anharmonicity, the long free paths of sound waves, any electrons' heat and a film's interfaces are left out.", "known_error": "It usually reads low, and it failed its check on changes. For about 35 chalcogenide glasses and films at room temperature, it gave a median of about 0.75 of the measured value, and 0.6 to 1.15 for eight in ten. Most bulk selenides read about 0.7, as did Ge₂Sb₂Te₅, the best-measured film, while one laboratory's films and two Te-rich glasses mostly read high. It followed the changes among bulk Ge–Ga–Se glasses, but among like tellurides it did worse than assuming none. Other temperatures are unchecked, and many such glasses soften or crystallise below 600 K.", "at_300_k_w_per_m_k": 0.128, "along_x_y_and_z_at_300_k_w_per_m_k": [0.127, 0.125, 0.134], "by_temperature_w_per_m_k": {"100 K": 0.122, "150 K": 0.126, "200 K": 0.127, "250 K": 0.128, "300 K": 0.128, "400 K": 0.129, "500 K": 0.129, "600 K": 0.129}}, "notes_on_the_results": {"remarks": ["1 of the 6 melts showed Bragg peaks at first, and ended amorphous only when cooled again, faster."]}, "run_times": ["r²SCAN+rVV10 relaxation, perturbation theory and Allen–Feldman sums in our DFT code (98 atoms): 3,170 s on 16 vCPUs (AMD EPYC)."]}